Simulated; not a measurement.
{"formula": "RbTlAu2I4", "space_group": "I222", "property": "band gap", "method": {"name": "HSE06, without phonons or spin–orbit coupling, but for the values that name the coupling", "program": "dft", "known_error": "In our tests on ten halides of Tl or Pb, HSE06 without spin–orbit coupling missed the measured gap by 0.3 eV on average, either way."}, "notes": ["HSE06's band edges were sought on its k-mesh, at points where the ground state's bands lie at or near their edges, and where its own levels pointed to a narrower gap. So a place that symmetry doesn't fix is usually taken from those bands, and is only rough.", "The change that spin–orbit coupling makes to the gap is from HSE06 made self-consistent with it.", "In our tests on five halides of Tl or Pb, HSE06's gap with the coupling was 0.4 to 1.0 eV narrower than the measured one.", "Coordinates of k are in the reciprocal axes of the conventional cell."], "values": {"band_gap_eV": 3.11, "gap_type": "indirect", "valence_top_at": "zone-boundary point k = (0, 1, 0)", "conduction_bottom_at": "near k = (0, 0.4, 0)", "least_direct_gap_eV": 3.43, "least_direct_gap_at": "zone-boundary point k = (0, 1, 0)", "band_gap_with_spin_orbit_eV": 2.72, "least_direct_gap_with_spin_orbit_eV": 2.76}, "structure": {"cell": {"a": 8.374, "b": 8.588, "c": 8.462}, "sites": [["Rb", "2a", 0, 0, 0], ["Tl", "2c", 0, 0, 0.5], ["Au", "4j", 0, 0.5, 0.1749], ["I", "8k", 0.2189, 0.2915, 0.7804]], "relaxed_in": "r²SCAN+rVV10", "starting_structure": "a calculated one from the Alexandria database"}, "ground_state": {"method": "r²SCAN+rVV10", "program": "dft", "energy_above_hull_meV_per_atom": 44, "band_gap_eV": 2.55, "band_gap_with_spin_orbit_eV": 2.22, "magnetic_order": "none"}, "run_times": {"this_property": ["HSE06 single point with band energies, 2 runs (8 atoms): 23 s (3×3×3 k-mesh, bands at 8 k-points) and 27 s (16 k-points, bands at 3 k-points) on 16 vCPUs.", "HSE06+SOC single point with band energies (8 atoms, 16 k-points, bands at 3 k-points): 94 s on 16 vCPUs (AMD EPYC).", "Together these used 38 vCPU-minutes."]}}